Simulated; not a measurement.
{"formula": "Yb2MnH6", "space_group": "Fm-3m", "property": "plasma frequency and Fermi velocity", "method": {"name": "r²SCAN", "program": "The DFT code and BoltzTraP2 26.3.1", "known_error": "In our tests on 28 metals, its plasma frequencies missed the measured ones by 13% in the median and were mostly too high, most of all in the magnets Fe and FeSn, at 1.7 and 2.6 times the measured."}, "notes": ["BoltzTraP2 interpolated the bands from 220 irreducible k-points. The sums over the Fermi surface are at 300 K, without spin–orbit coupling. The plasma frequency is Drude's, unscreened. All electrons are taken to have one mean free path λ, which isn't calculated. Correlations that make electrons heavier are left out.", "These are the figures of the magnetic order that is given, and can change much with that order.", "The remaining notes are on the crystal's structure and ground state.", "r²SCAN binds trivalent Yb too weakly, by about 0.6 eV for each Yb atom beyond its usual error, and divalent YbCl₂ by 0.4, in our tests against measurement. It also puts Yb's filled 4f levels too high, which narrows the gap of a compound of divalent Yb or closes it.", "r²SCAN can give a metal moments that are too large, or that the real one lacks, and can choose the wrong order."], "caution": "The crystal's structure or ground state is in some doubt; see the notes after the results.", "structure": {"cell": {"a": 6.882}, "sites": [["Yb", "8c", 0.25, 0.25, 0.25], ["Mn", "4a", 0, 0, 0], ["H", "24e", 0.2399, 0, 0]], "relaxed_in": "r²SCAN", "starting_structure": "a calculated one from the Alexandria database"}, "values": {"plasma_frequency_eV": 0.44, "rms_fermi_velocity_1e5_m_per_s": 0.22, "resistivity_times_mean_free_path_1e-16_ohm_m2": 64.9, "spin_polarisation_of_current_percent": -100}, "ground_state": {"method": "r²SCAN", "program": "dft", "energy_above_hull_meV_per_atom": 0, "magnetic_order": "ferromagnetic", "kind_of_order_is_decided_in_this_method": false}, "notes_on_the_results": {"notes": ["The mean plasma frequency is 0.00 eV for the majority spin and 0.44 eV for the minority spin, which add in squares. In these sums the two spins have 0.00 and 1.34 states per eV and atom. With one relaxation time, the current's spin polarisation is 100%, in favour of the minority spin.", "The remaining notes are on the crystal's structure and ground state.", "The magnetic order is undecided, since the lowest states are too close to rank with confidence."]}, "run_times": {"this_property": ["r²SCAN single point with band energies (9 atoms, 12×12×12 k-mesh, bands at 45 k-points, spin-polarised): 22 s on 4 vCPUs (Intel Xeon).", "r²SCAN single point with band energies, 4 runs (9 atoms, 12×12×12 k-mesh, spin-polarised): from 11 s (bands at 104 k-points) to 19 s (bands at 320 k-points) on 16 vCPUs (Intel Xeon), summing to 65 s.", "BoltzTraP2, band interpolation and Boltzmann transport, 3 runs (9 atoms, 8 bands): from 7 s (104 irreducible k-points) to 9 s (220 irreducible k-points) on 4 vCPUs (AMD EPYC), summing to 25 s.", "Together these used 20 vCPU-minutes."]}}